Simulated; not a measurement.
{"formula": "BaAlGeH", "space_group": "P3m1", "property": "band gap", "method": {"name": "HSE06, without phonons or spin–orbit coupling, but for the values that name the coupling", "program": "dft", "known_error": "In our tests on 150 semiconductors to which it gave 1 to 4 eV, HSE06 missed the measured gap by 0.3 eV on average, and was up to about 1 eV too narrow in ionic ones."}, "notes": ["HSE06's band edges were sought on its k-mesh, at points where the ground state's bands lie at or near their edges, and where its own levels pointed to a narrower gap. So a place that symmetry doesn't fix is usually taken from those bands, and is only rough.", "In our tests on 16 gaps under 4 eV, HSE06 with the coupling was 0.2 eV narrower than measured on average, and it can be 1 eV narrower in an ionic crystal.", "Coordinates of k are in the reciprocal axes of the conventional cell."], "structure": {"cell": {"a": 4.345, "c": 5.264}, "sites": [["Ba", "1a", 0, 0, 0], ["Al", "1b", "1/3", "2/3", 0.4603], ["Ge", "1c", "2/3", "1/3", 0.5478], ["H", "1b", "1/3", "2/3", 0.1334]], "relaxed_in": "r²SCAN", "starting_structure": "a measured one, of the deuterated compound, from the Crystallography Open Database"}, "values": {"band_gap_eV": 1.21, "gap_type": "indirect", "valence_top_at": "near k = (0.02, 0.02, 0.5)", "conduction_bottom_at": "near k = (0.44, 0, 0.13)", "least_direct_gap_eV": 1.64, "least_direct_gap_at": "near k = (0.42, 0, 0.14)", "band_gap_with_spin_orbit_eV": 1.15}, "ground_state": {"method": "r²SCAN", "program": "dft", "energy_above_hull_meV_per_atom": 0, "band_gap_eV": 1.02, "magnetic_order": "none"}, "notes_on_the_results": {"notes": ["The gap with spin–orbit coupling is HSE06's, less the 0.06 eV that the coupling takes from the gap in r²SCAN on this structure."]}, "run_times": {"this_property": ["HSE06 single point with band energies (4 atoms, 180 k-points, bands at 5 k-points): 7 s on 16 vCPUs (AMD EPYC).", "r²SCAN+SOC single point with band energies (4 atoms, 135 k-points, with a search for the band edges over many further k-points): 7 s on 16 vCPUs (AMD EPYC).", "Together these used 3.7 vCPU-minutes.", "Of these, the runs added for a study of the band edges with spin–orbit coupling (methods run: r²SCAN+SOC) used 1.9 vCPU-minutes.", "A calculation may also rest on runs that weren't added for it."]}}